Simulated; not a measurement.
{"step": "Al(CH2CHCH2)* → Al* + CH2CHCH2*", "face": "CoAl(110)", "about": "Part of a network of reactions for the thermal atomic layer deposition of CoAl on itself. The slab was cut from the crystal at rev-vdW-DF2's lattice (a = 2.839 Å), and is 6.2 Å thick, with its lowest 50% of atoms held and Al and Co outermost. It's the face that NiAl and RhAl have lowest in rev-vdW-DF2, and its surface energy is 5% above that of CoAl's own lowest, (210), at the middle of the film's range of chemical potentials. In rev-vdW-DF2's tests of this slab with Cl, CO and an adatom, a finer k-mesh than the energies' moved an energy of adsorption by up to 0.02 eV (0.8%), a wider cell (where the site was the same) by 0.006 eV (0.3%), and more held layers by 0.04 eV (1.9%), where the percentages are of those energies' mean size. The clean slab has no moment in rev-vdW-DF2, but r²SCAN+rVV10 has a magnetic state that is 41 meV an atom lower, which isn't used.", "method": "Plane-wave PAW DFT in our DFT code. rev-vdW-DF2 made the structures and vibrations, from starts that learned potentials proposed, and r²SCAN+rVV10, optB88-vdW and RPBE are single points on those structures. optB88-vdW is close kin to rev-vdW-DF2, so their agreement shows little, and RPBE has no dispersion, so it binds large fragments too weakly. A star marks what is adsorbed. Each fragment is alone in its cell on a clean face, where a film that grows is crowded and rough. Energies are electronic, with no zero-point energy unless they say so. The slab is Al32Co32, with its lowest 32 atoms held, in a cell of 0.91 nm² by 22.5 Å, with a dipole correction. Its k-mesh is 2×2 shifted for structures and 3×3 shifted for energies, which are extrapolated from a Gaussian smearing of 0.2 eV. Each energy had a search for lower electronic states. rev-vdW-DF2's also tested for a magnet, and the other methods have spin only where it found one. Wavenumbers are with the slab held still, so by the reduced mass the stretch of a bond to one of its atoms is too low, by up to about half where that atom is much the lighter. Reactants and products are each at their lowest found, and apart, from runs that aren't among those timed here. Atoms count as bonded within 1.22 times the sum of their covalent radii plus 0.1 Å, and hollows of different stacking aren't told apart.", "search": "The learned potential PET-MAD began 32 scans, and refined the lowest, which it also tried at 24 other places. Another learned potential climbed from 32 copies of the lowest tops. DFT tried 3 of the lowest paths, and a lower one may exist. Moves between sites and conformers are taken to be faster than the step. One calculator jumped between all these structures, which is the likely cause of any warning on its trajectory's energy.", "known_errors": ["Against 15 barriers of small molecules on Ru, Rh, Ir and NiAl, derived from measurements (three are those of functionals that match molecular beams, one of them RPBE), the mean absolute error was 0.41 eV (46% of the mean size) in rev-vdW-DF2, 0.50 (55%) in r²SCAN+rVV10, 0.35 (39%) in optB88-vdW and 0.16 (18%) in RPBE. On average rev-vdW-DF2 put the 7 from the gas 0.56 eV (77%) too low, the 5 splittings on the surface 0.29 eV (31%) too low and the 3 recombinations 0.28 eV (22%) too high. In rev-vdW-DF2, 29 differences between them of over 0.2 eV (0.87 on average) were 58% off, and 86% had the right sign. So rev-vdW-DF2 missed our pass mark (0.2 eV and 25%, with differences under 50% off and 85% right in sign). RPBE met it. Trends between faces are barely tested. No measured case had a halogen, a precursor or a large ligand, or was on Mo or a silicide.", "In all 26 whole reactions that were checked against tabulated enthalpies (of metal halides, carbonyls and RuO₄), all four methods put the way from the gaseous precursor to the film too far uphill, by a mean 1.6 to 1.9 eV a molecule (47% to 57% of the mean size). Their spread doesn't show this error, and how it's shared among the steps is unknown.", "A random 162 steps were searched again on PET-MAD alone, about three times as hard and from another seed. In rev-vdW-DF2 its top was over 0.1 eV lower (about 14% of a typical barrier) in 24, and that much higher in 11. Only 10 of the lower ones were converged saddles that lead to the products, and those were at most 0.5 eV lower.", "As a test of the program alone, VASP made r²SCAN+rVV10 single points on the same structures for 1099 steps of smaller fragments without spin. Its barriers differed from our DFT code's by a mean 0.004 eV (0.6% of their mean size), and by at most 0.03."], "outcome": "The top is a saddle that was converged on DFT's forces, with a negative curvature along its mode. DFT relaxations from its two sides gave the structures before and after it. Those could stop at 0.05 eV/Å, so either may be a shelf and no true minimum.", "top_above_the_reactants_eV": {"rev-vdW-DF2": 0.79, "r²SCAN+rVV10": 1.11, "optB88-vdW": 0.74, "RPBE": 0.9, "range": "0.37 eV, 42% of their mean size (0.37 eV without RPBE)"}, "reaction_energy_eV": {"rev-vdW-DF2": 0.16, "r²SCAN+rVV10": 0.31, "optB88-vdW": 0.12, "RPBE": 0.25, "range": "0.19 eV, 90% of their mean size (0.19 eV without RPBE)", "signs": "agree"}, "rates": {"about": "By transition-state theory, at kT/h over the highest in free energy of the top and the two sides, with no tunnelling, diffusion or count of equivalent paths. Where two fragments meet, a constant is per site, and is to be multiplied by both coverages. The adsorbate's atoms vibrate harmonically on a rigid slab, with imaginary modes and those under 50 cm⁻¹ raised to that, which understates the entropy of what is loosely bound.", "°C": [200, 300, 400], "forward": {"rev-vdW-DF2_zero_point_change_to_the_top_eV": 0.0, "rev-vdW-DF2_prefactor_over_the_top_at_300_°C_per_s": "2.9e+13", "log10_rate_constant_per_s": {"rev-vdW-DF2": [5.0, 6.5, 7.6], "r²SCAN+rVV10": [1.5, 3.7, 5.2], "optB88-vdW": [5.5, 6.9, 8.0], "RPBE": [3.8, 5.5, 6.8], "range": [4.0, 3.2, 2.8], "range_without_RPBE": [4.0, 3.2, 2.8]}}, "backward": {"rev-vdW-DF2_zero_point_change_to_the_top_eV": -0.03, "rev-vdW-DF2_prefactor_over_the_top_at_300_°C_per_s": "7.5e+12", "log10_rate_constant_per_s": {"rev-vdW-DF2": [6.4, 7.6, 8.4], "r²SCAN+rVV10": [4.6, 6.1, 7.1], "optB88-vdW": [6.6, 7.7, 8.5], "RPBE": [6.3, 7.4, 8.3], "range": [2.0, 1.6, 1.4], "range_without_RPBE": [2.0, 1.6, 1.4]}}}, "in_rev-vdW-DF2": {"apart": {"Al(CH2CHCH2)*": "Al to 2 Al and 2 Co; C to 1 Al and 2 Co; H to 1 Co; C to 1 Co", "Al*": "Al to 2 Al and 2 Co", "CH2CHCH2*": "C to 1 Co (×3)"}, "along_the_path": {"before": {"eV_against_the_top_on_the_structures_mesh": -0.16, "parting_Al1–C7_Å": 2.21, "bonded": "Al to 2 Al and 2 Co; C to 1 Co (×3)"}, "top": {"eV_against_the_top_on_the_structures_mesh": 0.0, "parting_Al1–C7_Å": 2.93, "bonded": "Al to 2 Al and 1 Co; C to 1 Co (×3)"}, "after": {"eV_against_the_top_on_the_structures_mesh": -0.59, "parting_Al1–C7_Å": 4.52, "bonded": "Al to 2 Al and 2 Co; C to 1 Co (×3)"}}, "at_the_top": {"bonds_to_the_slab_Å": {"Al1–Co(s)": [2.24], "Al1–Al(s)": [2.99, 2.99], "C2–Co(s)": [2.07], "C5–Co(s)": [2.11], "C7–Co(s)": [2.06]}, "own_bonds_Å": {"C2–H3": 1.1, "C2–H4": 1.09, "C2–C5": 1.43, "C5–H6": 1.1, "C5–C7": 1.48, "C7–H8": 1.1, "C7–H9": 1.11}, "bader_charge_e": 0.15, "bader_charges_e": {"Al1": 0.74, "C2": -0.21, "H3": 0.01, "H4": 0.03, "C5": -0.17, "H6": 0.01, "C7": -0.22, "H8": -0.01, "H9": -0.04}, "work_function_eV": {"clean": 5.0, "with_it": 4.42}, "d_band_centre_of_the_bonded_atoms_when_clean_eV": -0.72, "largest_move_of_a_slab_atom_Å": 0.21, "wavenumbers_cm-1": "51i 65 89 107 135 265 314 368 421 486 637 748 885 891 932 986 1015 1151 1185 1330 1390 1430 2808 2926 2952 2964 3050", "structure_Å": "Al1 0.00 0.00 1.98; C2 2.82 4.71 1.97; H3 1.90 5.20 2.32; H4 3.73 5.20 2.35; C5 2.82 3.28 1.91; H6 3.74 2.76 2.22; C7 1.58 2.47 1.96; H8 0.73 3.04 2.36; H9 1.73 1.57 2.60; Al(s) -1.17 1.84 -0.06; Al(s) 2.14 -0.49 -0.05; Co(s) -0.36 -0.52 -0.17; Co(s) 2.95 4.15 -0.01; Co(s) 1.33 1.88 0.00"}}, "run_times": ["a search for a fragment's poses with the learned potential PET-MAD (73 atoms): 749 s on 16 vCPUs (AMD EPYC).", "a search for a step's saddles with the learned potential PET-MAD (73 atoms): 581 s on 16 vCPUs (AMD EPYC).", "rev-vdW-DF2 search for a saddle and its ends in our DFT code, with the learned potential PET-MAD choosing the steps, 2 runs (73 atoms): 317 to 334 s each on 16 vCPUs (AMD EPYC).", "rev-vdW-DF2 relaxation of a slab in our DFT code (64 atoms): 17 s on 16 vCPUs (AMD EPYC).", "rev-vdW-DF2 single point on a slab in our DFT code, with a search for lower electronic states, 3 runs (64 to 73 atoms): 11 to 330 s each on 16 vCPUs (AMD EPYC).", "r²SCAN+rVV10 single point on a slab in our DFT code, with a search for lower electronic states, 2 runs (64 to 73 atoms): 62 to 121 s each on 16 vCPUs (AMD EPYC).", "optB88-vdW single point on a slab in our DFT code, with a search for lower electronic states, 2 runs (64 to 73 atoms): 23 to 46 s each on 16 vCPUs (AMD EPYC).", "RPBE single point on a slab in our DFT code, with a search for lower electronic states, 2 runs (64 to 73 atoms): 15 to 25 s each on 16 vCPUs (AMD EPYC).", "searches for saddles and their ends with a learned potential, and not DFT (73 atoms): 7 s on one shared H100.", "rev-vdW-DF2 force constants of an adsorbate by finite differences in our DFT code, 2 runs (73 atoms): 285 to 465 s each on 16 vCPUs (AMD EPYC)."]}